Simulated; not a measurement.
{"material": "BaSn₀.₂₅Ti₀.₇₅O₃/YSc₀.₇₅In₀.₂₅O₃ on NdScO₃(001)", "family": "junctions of perovskite oxides", "design": {"substrate": "NdScO3", "face": "001", "first": "BaSn0.25Ti0.75O3", "second": "YSc0.75In0.25O3"}, "junction": "BaSn₀.₂₅Ti₀.₇₅O₃/YSc₀.₇₅In₀.₂₅O₃ on NdScO₃(001)", "structure": "perovskite", "substrate": "NdScO₃", "face": "(001)", "method": {"program": "dft", "version": "0.2.0 for most permittivities and relaxations of superlattices", "settings": "PAW at 520 eV. Each layer is relaxed in r²SCAN as a strained bulk crystal. Its band edges are those of a dielectric-dependent hybrid, which is PBE0 with its share of exact exchange set once to the inverse of the layer's electronic permittivity in r²SCAN. r²SCAN adds the shifts from a finer k-mesh and from spin–orbit coupling. The potentials at the atoms of an r²SCAN superlattice line up the two layers, whose middles are held while the interfaces relax, and the barriers are the mean of its two interfaces'."}, "check_against_measurements": {"summary": "The barrier for holes was compared with five measured junctions (Schafranek et al., 2011; Treske et al., 2015; Baniecki et al., 2017; Kim et al., 2019; Hoffmann et al., 2026), which are too few for a verdict. Two of the five are photoemission values that their authors think 0.3 and 0.4 eV too small, and two more junctions were left out since laboratories disagree. Its mean error was 0.58 eV in a value, more than the measured values' mean size of 0.34 eV, and 0.43 eV in a change between two junctions, which beats predicting no change (0.73 eV) only through one of the five. Two barriers calculated as 1.1 eV were measured as 0.16 and 0.30 eV, and one calculated as −0.54 eV as 0.15 eV. HSE06, which hadn't been chosen beforehand, did better on the same five, with 0.37 eV in a value and 0.16 eV in a change. The barrier for electrons did worse than predicting no change, with a mean error of 1.2 eV on six junctions, whose values were derived from valence offsets and gaps, or from tunnelling fits that their authors call underestimates (Kim et al., 2017 and 2019; Cho et al., 2021). Alloys and the gaps are unchecked.", "properties": {"barrier for holes": {"bar": "missed, with too few cases, an error in a change of 0.43 eV, against a bar of 0.35 and 0.73 for predicting no change, and an error in a value of 0.58 eV, against a bar of 0.17", "least_change_taken_as_resolved": "0.75 eV"}}, "failed": {"barrier for electrons": "an error in a change of 0.83 eV, against a bar of 0.13 and 0.27 for predicting no change"}}, "warnings": "An alloy is one small ordered cell, the interfaces are undoped, and the atoms don't vibrate. Whether a layer could be grown, or would relax its strain, separate or take another structure, is untested. Each bulk layer keeps a centre of inversion, so a ferroelectric is calculated unpolarised. The superlattice's free planes can polarise. In five junctions with a titanate, barring their moves in the plane changed the r²SCAN line-up by up to 0.05 eV. Relaxed in the DFT code's r²SCAN, eleven alloys' lattice constants lay from 0.1% below to 0.8% above the interpolated ones, so an alloy's strains can be out by that much. Two B cations in equal amounts are in rock-salt order, whose gap may be far from a random alloy's. The layers share an AO plane at one interface and a BO₂ plane at the other, and the barriers are the mean of the two. Those planes leave no charge even where the cations' valences differ, so any electron gas is left out.", "definitions": "The barrier for electrons is the second layer's conduction edge less the first's, and that for holes is the first's valence edge less the second's. Of the four methods, the last is the result, and the only one that the check against measurements speaks of. The substrate only sets the lattice in the plane. Strain is positive under tension, against a lattice that in an alloy is interpolated linearly between calculated ones.", "barriers_from_the_first_layer_into_the_second_eV": {"r²SCAN": {"electrons": 2.838, "holes": -0.182}, "HSE06": {"electrons": 2.794, "holes": -0.202}, "dielectric-dependent hybrid": {"electrons": 2.924, "holes": 0.068}, "that hybrid with spin–orbit coupling": {"electrons": 2.925, "holes": 0.068}}, "calculated_alignment": "between straddling and staggered, as one barrier is under 0.1 eV", "layers": [{"material": "BaSn₀.₂₅Ti₀.₇₅O₃", "is_an_ordered_model_of_an_alloy": true, "strains_along_the_cell_vectors_in_the_plane_percent": [-0.25, -0.25], "principal_strains_in_the_plane_percent": [-0.25, -0.25], "strain_along_the_growth_percent": 0.2, "mean_bonds_A": {"Sn–O": 2.066, "Ti–O": 1.994}, "mean_B_O_B_angles_degrees": {"in the plane": 180.0, "across the plane": 180.0}, "electronic_permittivity_r2scan": 5.39, "share_of_exact_exchange": 0.186, "orbitals_of_the_edges_r2scan": {"valence": {"O 2p": 1.0}, "conduction": {"Ti 3d": 1.0}}, "gap_eV": {"r²SCAN": 2.257, "HSE06": 3.326, "dielectric-dependent hybrid": 3.489, "that hybrid with spin–orbit coupling": 3.487}, "structure_before_relaxing_A": {"symbols": ["O", "O", "O", "O", "O", "O", "O", "O", "O", "O", "O", "O", "Sn", "Ti", "Ti", "Ti", "Ba", "Ba", "Ba", "Ba"], "cell": [[5.683, 0.0, 0.0], [0.0, 5.683, 0.0], [0.0, 0.0, 8.068903]], "positions": [[1.278675, 1.562825, -0.201717], [4.120175, 1.278675, 0.201717], [1.562825, 4.404325, -0.201717], [4.404325, 4.120175, 0.201717], [0.284158, 0.0, 2.017226], [2.557342, 2.8415, 2.017226], [1.278675, 1.562825, 4.236169], [4.120175, 1.278675, 3.832735], [1.562825, 4.404325, 4.236169], [4.404325, 4.120175, 3.832735], [-0.284158, 0.0, 6.051677], [3.125658, 2.8415, 6.051677], [0.0, 0.0, 0.0], [2.8415, 2.8415, 0.0], [0.0, 0.0, 4.034452], [2.8415, 2.8415, 4.034452], [2.8415, 0.0, 2.017226], [0.0, 2.8415, 2.017226], [2.8415, 0.0, 6.051677], [0.0, 2.8415, 6.051677]]}, "structure_after_relaxing_A": {"symbols": ["O", "O", "O", "O", "O", "O", "O", "O", "O", "O", "O", "O", "Sn", "Ti", "Ti", "Ti", "Ba", "Ba", "Ba", "Ba"], "cell": [[5.683, 0.0, 0.0], [0.0, 5.683, 0.0], [-8.8e-05, -9.1e-05, 8.07292]], "positions": [[1.456936, 1.456949, 8.072908], [4.225968, 1.457031, 1.3e-05], [1.456944, 4.225878, 8.072907], [4.225977, 4.22596, 1.2e-05], [-1.4e-05, -9e-06, 2.07804], [2.841444, 2.841486, 2.039853], [1.421277, 1.421259, 4.036469], [4.261655, 1.421267, 4.036455], [1.421258, 4.261642, 4.036465], [4.261635, 4.26165, 4.036451], [5.682926, -8.2e-05, 5.99488], [2.841468, 2.841423, 6.033067], [0.0, -0.0, 0.0], [2.8415, 2.8415, 0.0], [-4.4e-05, -4.5e-05, 4.03646], [2.841456, 2.841455, 4.03646], [2.841473, -2e-05, 2.050284], [-4e-05, 2.841485, 2.050293], [2.841439, -7.1e-05, 6.022636], [-4.7e-05, 2.841424, 6.022628]]}}, {"material": "YSc₀.₇₅In₀.₂₅O₃", "is_an_ordered_model_of_an_alloy": true, "strains_along_the_cell_vectors_in_the_plane_percent": [1.5, 1.5], "principal_strains_in_the_plane_percent": [1.5, 1.5], "strain_along_the_growth_percent": -1.09, "mean_bonds_A": {"In–O": 2.166, "Sc–O": 2.116}, "mean_B_O_B_angles_degrees": {"in the plane": 141.2, "across the plane": 134.4}, "electronic_permittivity_r2scan": 4.32, "share_of_exact_exchange": 0.232, "orbitals_of_the_edges_r2scan": {"valence": {"O 2p": 0.986, "Y 4d": 0.009}, "conduction": {"O 2s": 0.152, "O 2p": 0.063, "In 5s": 0.171, "Sc 4s": 0.049, "Sc 3d": 0.33, "Y 4s": 0.006, "Y 5s": 0.158, "Y 4d": 0.065}}, "gap_eV": {"r²SCAN": 4.912, "HSE06": 5.918, "dielectric-dependent hybrid": 6.48, "that hybrid with spin–orbit coupling": 6.479}, "structure_before_relaxing_A": {"symbols": ["O", "O", "O", "O", "O", "O", "O", "O", "O", "O", "O", "O", "In", "Sc", "Sc", "Sc", "Y", "Y", "Y", "Y"], "cell": [[5.683, 0.0, 0.0], [0.0, 5.683, 0.0], [0.0, 0.0, 7.848561]], "positions": [[1.278675, 1.562825, -0.196194], [4.120175, 1.278675, 0.196194], [1.562825, 4.404325, -0.196194], [4.404325, 4.120175, 0.196194], [0.284179, 0.0, 1.96214], [2.557321, 2.8415, 1.96214], [1.278675, 1.562825, 4.120474], [4.120175, 1.278675, 3.728087], [1.562825, 4.404325, 4.120474], [4.404325, 4.120175, 3.728087], [-0.284179, 0.0, 5.886421], [3.125679, 2.8415, 5.886421], [0.0, 0.0, 0.0], [2.8415, 2.8415, 0.0], [0.0, 0.0, 3.92428], [2.8415, 2.8415, 3.92428], [2.8415, 0.0, 1.96214], [0.0, 2.8415, 1.96214], [2.8415, 0.0, 5.886421], [0.0, 2.8415, 5.886421]]}, "structure_after_relaxing_A": {"symbols": ["O", "O", "O", "O", "O", "O", "O", "O", "O", "O", "O", "O", "In", "Sc", "Sc", "Sc", "Y", "Y", "Y", "Y"], "cell": [[5.683, 0.0, 0.0], [0.0, 5.683, 0.0], [0.016515, 0.010299, 7.832376]], "positions": [[1.11091, 1.808745, 7.3181], [3.883648, 1.088946, 0.531552], [1.815867, 4.604352, 7.300824], [4.588604, 3.884553, 0.514275], [0.75923, 0.355601, 1.991367], [2.10852, 3.185886, 1.963662], [1.102769, 1.760311, 4.431686], [3.939979, 1.087196, 3.420125], [1.759535, 4.606102, 4.412251], [4.596745, 3.932988, 3.40069], [4.940285, -0.345303, 5.841009], [3.590995, 2.507413, 5.868714], [0.0, -0.0, 0.0], [2.8415, 2.8415, 0.0], [0.008257, 0.005149, 3.916188], [2.849757, 2.846649, 3.916188], [2.91451, -0.318117, 1.980997], [-0.055716, 2.531795, 1.965675], [2.785005, 0.328415, 5.851379], [0.07223, 3.161504, 5.866701]]}}], "superlattice": {"thicknesses_A": {"BaSn₀.₂₅Ti₀.₇₅O₃": 22.2, "YSc₀.₇₅In₀.₂₅O₃": 25.5}, "atoms_held": [1, 3, 6, 8, 11, 14, 17, 20, 23, 26, 29, 31, 34, 36, 39, 42, 45, 48, 51, 53, 56, 59, 63, 66, 70, 73, 76, 79, 82, 85, 89, 92, 95, 98, 102, 105, 108, 111, 115, 118], "structure_before_relaxing_A": {"symbols": ["O", "O", "O", "O", "O", "O", "O", "O", "O", "O", "O", "O", "O", "O", "O", "O", "O", "O", "O", "O", "O", "O", "O", "O", "O", "O", "O", "O", "O", "O", "O", "O", "O", "Sn", "Sn", "Sn", "Ti", "Ti", "Ti", "Ti", "Ti", "Ti", "Ti", "Ti", "Ba", "Ba", "Ba", "Ba", "Ba", "Ba", "Ba", "Ba", "Ba", "Ba", "Ba", "O", "O", "O", "O", "O", "O", "O", "O", "O", "O", "O", "O", "O", "O", "O", "O", "O", "O", "O", "O", "O", "O", "O", "O", "O", "O", "O", "O", "O", "O", "O", "O", "O", "O", "O", "O", "O", "O", "O", "In", "In", "In", "Sc", "Sc", "Sc", "Sc", "Sc", "Sc", "Sc", "Sc", "Sc", "Sc", "Y", "Y", "Y", "Y", "Y", "Y", "Y", "Y", "Y", "Y", "Y", "Y", "Y"], "cell": [[5.683, 0.0, 0.0], [0.0, 5.683, 0.0], [0.053432, 0.033222, 47.655752]], "positions": [[1.510456, 1.490261, 47.65574], [1.456936, 1.456949, 8.072908], [1.456848, 1.456858, 16.145828], [4.22588, 1.45694, 8.072933], [4.225792, 1.456849, 16.145853], [1.510464, 4.25919, 47.655739], [1.456944, 4.225878, 8.072907], [1.456856, 4.225787, 16.145827], [4.225889, 4.225869, 8.072932], [4.225801, 4.225778, 16.145852], [5.682986, 5.682991, 2.07804], [5.682898, 5.6829, 10.15096], [5.68281, 5.682809, 18.22388], [2.841444, 2.841486, 2.039853], [2.841356, 2.841395, 10.112773], [2.841268, 2.841304, 18.185693], [1.421277, 1.421259, 4.036469], [1.421189, 1.421168, 12.109389], [1.421101, 1.421077, 20.182309], [4.261655, 1.421267, 4.036455], [4.261567, 1.421176, 12.109375], [4.261479, 1.421085, 20.182295], [1.421258, 4.261642, 4.036465], [1.42117, 4.261551, 12.109385], [1.421082, 4.26146, 20.182305], [4.261635, 4.26165, 4.036451], [4.261547, 4.261559, 12.109371], [4.261459, 4.261468, 20.182291], [5.682926, 5.682918, 5.99488], [5.682838, 5.682827, 14.0678], [2.841468, 2.841423, 6.033067], [2.84138, 2.841332, 14.105987], [2.841292, 2.841241, 22.178907], [-0.0, -0.0, -0.0], [5.682912, 5.682909, 8.07292], [5.682824, 5.682818, 16.14584], [2.841412, 2.841409, 8.07292], [2.841324, 2.841318, 16.14584], [5.682956, 5.682955, 4.03646], [5.682868, 5.682864, 12.10938], [5.68278, 5.682773, 20.1823], [2.841456, 2.841455, 4.03646], [2.841368, 2.841364, 12.10938], [2.84128, 2.841273, 20.1823], [2.841473, 5.68298, 2.050284], [2.841385, 5.682889, 10.123204], [2.841297, 5.682798, 18.196124], [5.68296, 2.841485, 2.050293], [5.682872, 2.841394, 10.123213], [5.682784, 2.841303, 18.196133], [2.841439, 5.682929, 6.022636], [2.841351, 5.682838, 14.095556], [5.682953, 2.841424, 6.022628], [5.682865, 2.841333, 14.095548], [5.682777, 2.841242, 22.168468], [1.098282, 1.800771, 23.644348], [1.114797, 1.81107, 31.476724], [1.131312, 1.821369, 39.3091], [3.887535, 1.091271, 24.690176], [3.90405, 1.10157, 32.522552], [3.920565, 1.111869, 40.354928], [3.883648, 1.088946, 0.531552], [1.803239, 4.596378, 23.627072], [1.819754, 4.606677, 31.459448], [1.836269, 4.616976, 39.291824], [4.592491, 3.886878, 24.672899], [4.609006, 3.897177, 32.505275], [4.625521, 3.907476, 40.337651], [4.588604, 3.884553, 0.514275], [0.763117, 0.357926, 26.149991], [0.779632, 0.368225, 33.982367], [0.796147, 0.378524, 41.814743], [2.112407, 3.188211, 26.122286], [2.128922, 3.19851, 33.954662], [2.145437, 3.208809, 41.787038], [1.106656, 1.762636, 28.59031], [1.123171, 1.772935, 36.422686], [1.139686, 1.783234, 44.255062], [3.943866, 1.089521, 27.578749], [3.960381, 1.09982, 35.411125], [3.976896, 1.110119, 43.243501], [1.763422, 4.608427, 28.570875], [1.779937, 4.618726, 36.403251], [1.796452, 4.629025, 44.235627], [4.600632, 3.935313, 27.559314], [4.617147, 3.945612, 35.39169], [4.633662, 3.955911, 43.224066], [4.927657, 5.329723, 22.167257], [4.944172, 5.340022, 29.999633], [4.960687, 5.350321, 37.832009], [4.977202, 5.36062, 45.664385], [3.594882, 2.509738, 30.027338], [3.611397, 2.520037, 37.859714], [3.627912, 2.530336, 45.69209], [5.686887, 5.685325, 24.158624], [5.703402, 5.695624, 31.991], [5.719917, 5.705923, 39.823376], [2.845387, 2.843825, 24.158624], [2.861902, 2.854124, 31.991], [2.878417, 2.864423, 39.823376], [2.8415, 2.8415, 0.0], [5.695144, 5.690474, 28.074812], [5.711659, 5.700773, 35.907188], [5.728174, 5.711072, 43.739564], [2.853644, 2.848974, 28.074812], [2.870159, 2.859273, 35.907188], [2.886674, 2.869572, 43.739564], [2.918397, 5.367208, 26.139621], [2.934912, 5.377507, 33.971997], [2.951427, 5.387806, 41.804373], [5.631171, 2.53412, 26.124299], [5.647686, 2.544419, 33.956675], [5.664201, 2.554718, 41.789051], [2.772377, 0.320441, 22.177627], [2.788892, 0.33074, 30.010003], [2.805407, 0.341039, 37.842379], [2.821922, 0.351338, 45.674755], [0.076117, 3.163829, 30.025325], [0.092632, 3.174128, 37.857701], [0.109147, 3.184427, 45.690077]]}, "structure_after_relaxing_A": {"symbols": ["O", "O", "O", "O", "O", "O", "O", "O", "O", "O", "O", "O", "O", "O", "O", "O", "O", "O", "O", "O", "O", "O", "O", "O", "O", "O", "O", "O", "O", "O", "O", "O", "O", "Sn", "Sn", "Sn", "Ti", "Ti", "Ti", "Ti", "Ti", "Ti", "Ti", "Ti", "Ba", "Ba", "Ba", "Ba", "Ba", "Ba", "Ba", "Ba", "Ba", "Ba", "Ba", "O", "O", "O", "O", "O", "O", "O", "O", "O", "O", "O", "O", "O", "O", "O", "O", "O", "O", "O", "O", "O", "O", "O", "O", "O", "O", "O", "O", "O", "O", "O", "O", "O", "O", "O", "O", "O", "O", "O", "In", "In", "In", "Sc", "Sc", "Sc", "Sc", "Sc", "Sc", "Sc", "Sc", "Sc", "Sc", "Y", "Y", "Y", "Y", "Y", "Y", "Y", "Y", "Y", "Y", "Y", "Y", "Y"], "cell": [[5.683, 0.0, 0.0], [0.0, 5.683, 0.0], [0.053432, 0.033222, 47.655752]], "positions": [[1.18379, 1.683385, 47.169612], [1.456936, 1.456949, 8.072908], [1.442034, 1.455902, 16.12591], [4.22588, 1.45694, 8.072933], [4.217236, 1.450941, 16.156568], [1.678979, 4.566421, 47.167866], [1.456944, 4.225878, 8.072907], [1.450519, 4.222261, 16.12557], [4.225889, 4.225869, 8.072932], [4.219461, 4.21665, 16.166653], [5.807357, 5.703224, 2.04116], [5.682898, 5.6829, 10.15096], [5.723296, 5.653013, 18.218887], [2.739128, 2.856007, 2.110502], [2.841356, 2.841395, 10.112773], [2.766692, 2.803221, 18.173801], [1.455713, 1.427521, 4.095568], [1.421189, 1.421168, 12.109389], [1.449378, 1.221265, 20.367844], [4.240531, 1.455974, 4.024759], [4.261567, 1.421176, 12.109375], [4.287837, 1.371837, 20.079352], [1.379263, 4.27813, 4.091175], [1.42117, 4.261551, 12.109385], [1.412172, 4.173552, 20.259485], [4.296484, 4.306083, 4.019526], [4.261547, 4.261559, 12.109371], [4.159935, 4.247485, 20.123327], [5.667453, 5.692787, 6.001536], [5.682838, 5.682827, 14.0678], [2.854057, 2.850788, 6.067596], [2.84138, 2.841332, 14.105987], [2.999685, 2.584226, 22.059226], [-0.062861, 0.01327, -0.061005], [5.682912, 5.682909, 8.07292], [5.674115, 5.67945, 16.144244], [2.841412, 2.841409, 8.07292], [2.82117, 2.838503, 16.139925], [5.702231, 5.54502, 4.051193], [5.682868, 5.682864, 12.10938], [5.651679, 5.785275, 20.198913], [2.828231, 2.696226, 4.038577], [2.841368, 2.841364, 12.10938], [2.842836, 2.977337, 20.175163], [2.845637, 5.601724, 2.108172], [2.841385, 5.682889, 10.123204], [2.821591, 5.704793, 18.17627], [5.682179, 2.763672, 2.105335], [5.682872, 2.841394, 10.123213], [5.664844, 2.856116, 18.168314], [2.847538, 5.647678, 6.050135], [2.841351, 5.682838, 14.095556], [5.677606, 2.810751, 6.050215], [5.682865, 2.841333, 14.095548], [5.68682, 2.940926, 22.14713], [1.091634, 1.8647, 24.070322], [1.114797, 1.81107, 31.476724], [1.130873, 1.831217, 39.302721], [3.915692, 1.100475, 24.376397], [3.90405, 1.10157, 32.522552], [3.934065, 1.140092, 40.355187], [3.903863, 1.062504, 0.094098], [1.990588, 4.741024, 23.630245], [1.819754, 4.606677, 31.459448], [1.829988, 4.623689, 39.280114], [4.599389, 3.959855, 24.693222], [4.609006, 3.897177, 32.505275], [4.604199, 3.940044, 40.35004], [4.609051, 3.921913, 0.093267], [0.830126, 0.301501, 26.195365], [0.779632, 0.368225, 33.982367], [0.819444, 0.403767, 41.788768], [2.191714, 3.278395, 26.14568], [2.128922, 3.19851, 33.954662], [2.123925, 3.234932, 41.76406], [1.174155, 1.76828, 28.577504], [1.123171, 1.772935, 36.422686], [1.131928, 1.808081, 44.247415], [4.046304, 1.162265, 27.4191], [3.960381, 1.09982, 35.411125], [3.992858, 1.135882, 43.222419], [1.770638, 4.589506, 28.643848], [1.779937, 4.618726, 36.403251], [1.826762, 4.669278, 44.216095], [4.667137, 3.956974, 27.582207], [4.617147, 3.945612, 35.39169], [4.64798, 3.970981, 43.232443], [5.23576, 5.643303, 22.083116], [4.941471, 5.361458, 29.998884], [4.960687, 5.350321, 37.832009], [5.06215, 5.446083, 45.616198], [3.631887, 2.502653, 30.021765], [3.611397, 2.520037, 37.859714], [3.542168, 2.598671, 45.617635], [5.820315, 5.651249, 24.196004], [5.703402, 5.695624, 31.991], [5.722948, 5.717465, 39.812455], [2.811752, 2.881224, 24.202091], [2.861902, 2.854124, 31.991], [2.869545, 2.877979, 39.813662], [2.904221, 2.867599, -0.048987], [5.738193, 5.699455, 28.077168], [5.711659, 5.700773, 35.907188], [5.765104, 5.727568, 43.695068], [2.927544, 2.895073, 28.078807], [2.870159, 2.859273, 35.907188], [2.853985, 2.891216, 43.697488], [3.01469, 5.425245, 26.015436], [2.934912, 5.377507, 33.971997], [2.970796, 5.404359, 41.79408], [5.738863, 2.539678, 26.126879], [5.647686, 2.544419, 33.956675], [5.640991, 2.565378, 41.776882], [3.01125, 0.337777, 22.152887], [2.78404, 0.339785, 30.035877], [2.805407, 0.341039, 37.842379], [2.836279, 0.389025, 45.677924], [0.120739, 3.185155, 29.996504], [0.092632, 3.174128, 37.857701], [0.046258, 3.189265, 45.676894]]}}, "run_times": ["r²SCAN relaxation of a strained layer in the DFT code, 4 runs (20 atoms): 58 to 122 s each on 16 vCPUs (AMD EPYC, Intel Xeon).", "r²SCAN bands and permittivity of a strained layer in the DFT code (20 atoms): 381 s on 16 vCPUs (AMD EPYC).", "r²SCAN, HSE06, dielectric-dependent hybrid and spin–orbit levels of a strained layer in the DFT code, 2 runs (20 atoms): 132 to 251 s each on 16 vCPUs (AMD EPYC, Intel Xeon).", "r²SCAN bands and permittivity of a strained layer in the DFT code (20 atoms): 192 s on 16 vCPUs (Intel Xeon).", "r²SCAN relaxation of the superlattice (120 atoms): 433 s on 16 vCPUs (Intel Xeon)."]}